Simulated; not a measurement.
{"material": "amorphous Si₀.₉Mg₀.₁O₁.₉ on GaN", "family": "amorphous insulators on GaN and silicon carbide", "design": {"channel": "GaN", "host": "Si", "guest": "Mg", "share": 0.1, "nitrogen": 0}, "what": "one periodic stack of amorphous Si₀.₉Mg₀.₁O₁.₉ and GaN(0001), with two interfaces", "formula": "Ga120Mg4H18N120O89Si38", "method": "Quenched from the melt with the learned potential PET-MAD, and partly relaxed in r²SCAN with the channel's inner planes held. The barriers use this stack's line-up, HSE06 edges for the channel, and dielectric-dependent PBE0 edges for the vibrating glass. The channel is two mirrored halves, whose backs are capped with hydrogen and face each other across a gap.", "check_against_measurements": {"summary": "Barriers for holes were compared with 18 photoemission values from three groups, mostly of simple oxides on GaN. A change of insulator within one group's values was 0.63 eV off, against 1.03 eV for predicting no change, but among the metal oxides alone it was hardly better than predicting no change. Barriers for electrons failed the same check (1.6 eV off, no better than no change), and oxynitrides, the interface's own dipole and the other properties are unchecked.", "properties": {"barrier for holes": {"bar": "missed, with an error in a change of 0.63 eV, where 0.5 was allowed and predicting no change gives 1.03", "least_change_taken_as_resolved": "0.65 eV"}}, "failed": {"barrier for electrons": "an error in a change of 1.63 eV, against a bar of 0.50 and 1.60 for predicting no change"}}, "known_limit": "Against 12 measured cases on GaN and SiC, ten of this method's conduction edges were within about 0.8 eV, as often high as low. MgO's was about 3 eV too low, and that of an oxide of Al and Ti 1.5 eV too high. So a change in the barrier for electrons between insulators was no better than predicting none.", "caveats": ["By our own rule, a cell is partly crystallised if its cations' strongest Bragg peak is over half a perfect crystal's. Glassy ones have 0.15 to 0.4 of it, and some lie between.", "The hybrid's gaps of these glasses can miss those of real films by about 2 eV either way. Silica's is 9.9 eV against a measured 8.9 (Afanas'ev and Stesmans, 2000), and MgO's barriers on GaN are 2.3 eV for holes and 0.1 for electrons, against a measured 1.2 and 2.8 (Supardan and colleagues, 2019)."], "against_photoemission": "This very pair wasn't compared. In the check's SiO₂ on GaN, the barrier for holes is within 0.1 eV of the median of 2 series of measurements (whose values span 1.2 eV). This design may miss by another amount.", "quench_ps": 13.8, "partly_crystallised": false, "strongest_bragg_peak_of_the_cations": 0.181, "barriers_ev": {"electrons": 3.904, "holes": 1.81}, "r2scan_gap_at_one_k_point_ev": 1.443, "largest_force_left_ev_angstrom": 0.036, "structure_from_learned_potential": {"lattice_angstrom": [[9.567, 5.524, 0.0], [-9.567, 5.524, 0.0], [0.0, 0.0, 47.537]], "sites_fractional": [["Ga", 0.0031, 0.5056, 0.5917], ["Ga", 0.1723, 0.8342, 0.5886], ["Ga", 0.0078, 0.9988, 0.5919], ["Ga", 0.1714, 0.3395, 0.5905], ["Ga", 0.3362, 0.6709, 0.5891], ["Ga", 0.3341, 0.1678, 0.5889], ["Ga", 0.5063, 0.5084, 0.5896], ["Ga", 0.6694, 0.8347, 0.5873], ["Ga", 0.506, 0.0047, 0.5867], ["Ga", 0.6577, 0.337, 0.5937], ["Ga", 0.8367, 0.6695, 0.5898], ["Ga", 0.8398, 0.167, 0.5909], ["N", 0.1679, 0.6678, 0.5759], ["N", 0.3361, 0.0009, 0.5753], ["N", 0.1671, 0.1704, 0.577], ["N", 0.3394, 0.5059, 0.5769], ["N", 0.5042, 0.836, 0.5748], ["N", 0.4975, 0.3375, 0.5764], ["N", 0.6699, 0.6684, 0.5751], ["N", 0.8413, 0.0012, 0.577], ["N", 0.6741, 0.1763, 0.5785], ["N", 0.8303, 0.4976, 0.5786], ["N", 0.006, 0.8332, 0.5765], ["N", 0.0015, 0.3373, 0.5778], ["Ga", 0.1664, 0.6666, 0.5352], ["Ga", 0.3331, 0.9998, 0.5347], ["Ga", 0.1662, 0.1671, 0.5359], ["Ga", 0.3344, 0.5007, 0.5356], ["Ga", 0.5002, 0.833, 0.5346], ["Ga", 0.5002, 0.3341, 0.5356], ["Ga", 0.6668, 0.6663, 0.5348], ["Ga", 0.8352, 0.0005, 0.5358], ["Ga", 0.6688, 0.1696, 0.5362], ["Ga", 0.8325, 0.499, 0.5368], ["Ga", 0.0006, 0.8334, 0.5355], ["Ga", 0.0002, 0.3343, 0.5363], ["N", 0.0, 0.5, 0.5221], ["N", 0.1667, 0.8333, 0.5221], ["N", 0.0, 0.0, 0.5221], ["N", 0.1667, 0.3333, 0.5221], ["N", 0.3333, 0.6667, 0.5221], ["N", 0.3333, 0.1667, 0.5221], ["N", 0.5, 0.5, 0.5221], ["N", 0.6667, 0.8333, 0.5221], ["N", 0.5, 0.0, 0.5221], ["N", 0.6667, 0.3333, 0.5221], ["N", 0.8333, 0.6667, 0.5221], ["N", 0.8333, 0.1667, 0.5221], ["Ga", 0.0, 0.5, 0.481], ["Ga", 0.1667, 0.8333, 0.481], ["Ga", 0.0, 0.0, 0.481], ["Ga", 0.1667, 0.3333, 0.481], ["Ga", 0.3333, 0.6667, 0.481], ["Ga", 0.3333, 0.1667, 0.481], ["Ga", 0.5, 0.5, 0.481], ["Ga", 0.6667, 0.8333, 0.481], ["Ga", 0.5, 0.0, 0.481], ["Ga", 0.6667, 0.3333, 0.481], ["Ga", 0.8333, 0.6667, 0.481], ["Ga", 0.8333, 0.1667, 0.481], ["N", 0.1667, 0.6667, 0.4675], ["N", 0.3333, 1.0, 0.4675], ["N", 0.1667, 0.1667, 0.4675], ["N", 0.3333, 0.5, 0.4675], ["N", 0.5, 0.8333, 0.4675], ["N", 0.5, 0.3333, 0.4675], ["N", 0.6667, 0.6667, 0.4675], ["N", 0.8333, 1.0, 0.4675], ["N", 0.6667, 0.1667, 0.4675], ["N", 0.8333, 0.5, 0.4675], ["N", 0.0, 0.8333, 0.4675], ["N", 1.0, 0.3333, 0.4675], ["Ga", 0.1667, 0.6667, 0.4263], ["Ga", 0.3333, 1.0, 0.4263], ["Ga", 0.1667, 0.1667, 0.4263], ["Ga", 0.3333, 0.5, 0.4263], ["Ga", 0.5, 0.8333, 0.4263], ["Ga", 0.5, 0.3333, 0.4263], ["Ga", 0.6667, 0.6667, 0.4263], ["Ga", 0.8333, 1.0, 0.4263], ["Ga", 0.6667, 0.1667, 0.4263], ["Ga", 0.8333, 0.5, 0.4263], ["Ga", 0.0, 0.8333, 0.4263], ["Ga", 1.0, 0.3333, 0.4263], ["N", 0.0, 0.5, 0.4129], ["N", 0.1667, 0.8333, 0.4129], ["N", 0.0, 0.0, 0.4129], ["N", 0.1667, 0.3333, 0.4129], ["N", 0.3333, 0.6667, 0.4129], ["N", 0.3333, 0.1667, 0.4129], ["N", 0.5, 0.5, 0.4129], ["N", 0.6667, 0.8333, 0.4129], ["N", 0.5, 0.0, 0.4129], ["N", 0.6667, 0.3333, 0.4129], ["N", 0.8333, 0.6667, 0.4129], ["N", 0.8333, 0.1667, 0.4129], ["Ga", 0.0, 0.5, 0.3717], ["Ga", 0.1667, 0.8333, 0.3717], ["Ga", 0.0, 0.0, 0.3717], ["Ga", 0.1667, 0.3333, 0.3717], ["Ga", 0.3333, 0.6667, 0.3717], ["Ga", 0.3333, 0.1667, 0.3717], ["Ga", 0.5, 0.5, 0.3717], ["Ga", 0.6667, 0.8333, 0.3717], ["Ga", 0.5, 0.0, 0.3717], ["Ga", 0.6667, 0.3333, 0.3717], ["Ga", 0.8333, 0.6667, 0.3717], ["Ga", 0.8333, 0.1667, 0.3717], ["N", 0.1667, 0.6667, 0.3582], ["N", 0.3333, 1.0, 0.3582], ["N", 0.1667, 0.1667, 0.3582], ["N", 0.3333, 0.5, 0.3582], ["N", 0.5, 0.8333, 0.3582], ["N", 0.5, 0.3333, 0.3582], ["N", 0.6667, 0.6667, 0.3582], ["N", 0.8333, 1.0, 0.3582], ["N", 0.6667, 0.1667, 0.3582], ["N", 0.8333, 0.5, 0.3582], ["N", 0.0, 0.8333, 0.3582], ["N", 1.0, 0.3333, 0.3582], ["H", 0.3333, 1.0, 0.3368], ["H", 0.1667, 0.1667, 0.3368], ["H", 0.3333, 0.5, 0.3368], ["H", 0.5, 0.8333, 0.3368], ["H", 0.6667, 0.6667, 0.3368], ["H", 0.6667, 0.1667, 0.3368], ["H", 0.8333, 0.5, 0.3368], ["H", 0.0, 0.8333, 0.3368], ["H", 1.0, 0.3333, 0.3368], ["Ga", 0.0108, 0.5141, 0.9986], ["Ga", 0.1589, 0.8342, 0.9987], ["Ga", 0.9918, 0.0047, 0.0006], ["Ga", 0.1582, 0.3421, 0.9976], ["Ga", 0.3337, 0.6669, 0.0004], ["Ga", 0.3232, 0.1646, 0.0006], ["Ga", 0.4848, 0.4775, 0.002], ["Ga", 0.657, 0.831, 0.0015], ["Ga", 0.4934, 0.9988, 0.004], ["Ga", 0.6642, 0.3305, 0.9998], ["Ga", 0.8238, 0.6618, 0.9975], ["Ga", 0.8374, 0.1556, 0.9983], ["N", 0.1722, 0.6714, 0.0148], ["N", 0.3298, 0.0012, 0.0158], ["N", 0.158, 0.1718, 0.0118], ["N", 0.3287, 0.4967, 0.013], ["N", 0.4942, 0.8324, 0.0158], ["N", 0.5002, 0.3249, 0.0165], ["N", 0.6535, 0.6578, 0.0118], ["N", 0.8256, 0.992, 0.0153], ["N", 0.6709, 0.1636, 0.0111], ["N", 0.8344, 0.5004, 0.0114], ["N", 0.9897, 0.8334, 0.0115], ["N", 0.9896, 0.3324, 0.0126], ["Ga", 0.1677, 0.6674, 0.0549], ["Ga", 0.3325, 1.0, 0.0556], ["Ga", 0.1659, 0.168, 0.0541], ["Ga", 0.3324, 0.4997, 0.0545], ["Ga", 0.4989, 0.8326, 0.0558], ["Ga", 0.5004, 0.3322, 0.056], ["Ga", 0.6653, 0.6655, 0.0539], ["Ga", 0.8325, 0.9994, 0.0555], ["Ga", 0.6684, 0.1669, 0.054], ["Ga", 0.8341, 0.5002, 0.0536], ["Ga", 0.9988, 0.8331, 0.0537], ["Ga", 0.9986, 0.3333, 0.0539], ["N", 0.0, 0.5, 0.0681], ["N", 0.1667, 0.8333, 0.0681], ["N", 0.0, 0.0, 0.0681], ["N", 0.1667, 0.3333, 0.0681], ["N", 0.3333, 0.6667, 0.0681], ["N", 0.3333, 0.1667, 0.0681], ["N", 0.5, 0.5, 0.0681], ["N", 0.6667, 0.8333, 0.0681], ["N", 0.5, 0.0, 0.0681], ["N", 0.6667, 0.3333, 0.0681], ["N", 0.8333, 0.6667, 0.0681], ["N", 0.8333, 0.1667, 0.0681], ["Ga", 0.0, 0.5, 0.1093], ["Ga", 0.1667, 0.8333, 0.1093], ["Ga", 0.0, 0.0, 0.1093], ["Ga", 0.1667, 0.3333, 0.1093], ["Ga", 0.3333, 0.6667, 0.1093], ["Ga", 0.3333, 0.1667, 0.1093], ["Ga", 0.5, 0.5, 0.1093], ["Ga", 0.6667, 0.8333, 0.1093], ["Ga", 0.5, 0.0, 0.1093], ["Ga", 0.6667, 0.3333, 0.1093], ["Ga", 0.8333, 0.6667, 0.1093], ["Ga", 0.8333, 0.1667, 0.1093], ["N", 0.1667, 0.6667, 0.1227], ["N", 0.3333, 1.0, 0.1227], ["N", 0.1667, 0.1667, 0.1227], ["N", 0.3333, 0.5, 0.1227], ["N", 0.5, 0.8333, 0.1227], ["N", 0.5, 0.3333, 0.1227], ["N", 0.6667, 0.6667, 0.1227], ["N", 0.8333, 1.0, 0.1227], ["N", 0.6667, 0.1667, 0.1227], ["N", 0.8333, 0.5, 0.1227], ["N", 0.0, 0.8333, 0.1227], ["N", 1.0, 0.3333, 0.1227], ["Ga", 0.1667, 0.6667, 0.1639], ["Ga", 0.3333, 1.0, 0.1639], ["Ga", 0.1667, 0.1667, 0.1639], ["Ga", 0.3333, 0.5, 0.1639], ["Ga", 0.5, 0.8333, 0.1639], ["Ga", 0.5, 0.3333, 0.1639], ["Ga", 0.6667, 0.6667, 0.1639], ["Ga", 0.8333, 1.0, 0.1639], ["Ga", 0.6667, 0.1667, 0.1639], ["Ga", 0.8333, 0.5, 0.1639], ["Ga", 0.0, 0.8333, 0.1639], ["Ga", 1.0, 0.3333, 0.1639], ["N", 0.0, 0.5, 0.1774], ["N", 0.1667, 0.8333, 0.1774], ["N", 0.0, 0.0, 0.1774], ["N", 0.1667, 0.3333, 0.1774], ["N", 0.3333, 0.6667, 0.1774], ["N", 0.3333, 0.1667, 0.1774], ["N", 0.5, 0.5, 0.1774], ["N", 0.6667, 0.8333, 0.1774], ["N", 0.5, 0.0, 0.1774], ["N", 0.6667, 0.3333, 0.1774], ["N", 0.8333, 0.6667, 0.1774], ["N", 0.8333, 0.1667, 0.1774], ["Ga", 0.0, 0.5, 0.2185], ["Ga", 0.1667, 0.8333, 0.2185], ["Ga", 0.0, 0.0, 0.2185], ["Ga", 0.1667, 0.3333, 0.2185], ["Ga", 0.3333, 0.6667, 0.2185], ["Ga", 0.3333, 0.1667, 0.2185], ["Ga", 0.5, 0.5, 0.2185], ["Ga", 0.6667, 0.8333, 0.2185], ["Ga", 0.5, 0.0, 0.2185], ["Ga", 0.6667, 0.3333, 0.2185], ["Ga", 0.8333, 0.6667, 0.2185], ["Ga", 0.8333, 0.1667, 0.2185], ["N", 0.1667, 0.6667, 0.232], ["N", 0.3333, 1.0, 0.232], ["N", 0.1667, 0.1667, 0.232], ["N", 0.3333, 0.5, 0.232], ["N", 0.5, 0.8333, 0.232], ["N", 0.5, 0.3333, 0.232], ["N", 0.6667, 0.6667, 0.232], ["N", 0.8333, 1.0, 0.232], ["N", 0.6667, 0.1667, 0.232], ["N", 0.8333, 0.5, 0.232], ["N", 0.0, 0.8333, 0.232], ["N", 1.0, 0.3333, 0.232], ["H", 0.3333, 1.0, 0.2535], ["H", 0.1667, 0.1667, 0.2535], ["H", 0.3333, 0.5, 0.2535], ["H", 0.5, 0.8333, 0.2535], ["H", 0.6667, 0.6667, 0.2535], ["H", 0.6667, 0.1667, 0.2535], ["H", 0.8333, 0.5, 0.2535], ["H", 0.0, 0.8333, 0.2535], ["H", 1.0, 0.3333, 0.2535], ["O", 0.3337, 0.7066, 0.6264], ["O", 0.8661, 0.3304, 0.8817], ["Si", 0.6387, 0.0167, 0.9043], ["Si", 0.1853, 0.9546, 0.707], ["O", 0.4416, 0.0251, 0.8265], ["O", 0.2856, 0.8857, 0.7088], ["O", 0.7943, 0.5498, 0.717], ["O", 0.1372, 0.616, 0.7363], ["Si", 0.6355, 0.4842, 0.9017], ["O", 0.4898, 0.8603, 0.7949], ["O", 0.0675, 0.6844, 0.9685], ["O", 0.6193, 0.7353, 0.7836], ["Si", 0.0977, 0.7099, 0.9347], ["O", 0.2115, 0.9898, 0.9703], ["Si", 0.674, 0.4997, 0.8366], ["O", 0.6936, 0.8849, 0.8302], ["O", 0.0244, 0.8331, 0.7105], ["O", 0.6448, 0.8974, 0.9663], ["O", 0.0224, 0.6516, 0.7799], ["O", 0.0507, 0.1105, 0.9162], ["O", 0.0244, 0.1907, 0.7603], ["O", 0.6599, 0.1641, 0.9167], ["O", 0.2266, 0.872, 0.633], ["O", 0.3915, 0.9991, 0.7703], ["O", 0.3949, 0.1426, 0.9331], ["Si", 0.8249, 0.3484, 0.8498], ["O", 0.8373, 0.5046, 0.6673], ["Si", 0.7094, 0.1397, 0.7066], ["O", 0.9823, 0.143, 0.8138], ["O", 0.5792, 0.3965, 0.8114], ["O", 0.1205, 0.5875, 0.9222], ["Si", 0.5324, 0.0942, 0.8536], ["O", 0.9108, 0.3472, 0.9355], ["O", 0.8724, 0.8769, 0.9392], ["O", 0.7725, 0.0936, 0.6786], ["O", 0.7421, 0.8271, 0.7333], ["O", 0.8408, 0.1221, 0.6292], ["O", 0.1362, 0.9342, 0.7781], ["Si", 0.1979, 0.5513, 0.7061], ["Si", 0.3666, 0.8527, 0.6388], ["O", 0.1942, 0.4048, 0.8296], ["Si", 0.3899, 0.9214, 0.7997], ["O", 0.5932, 0.3357, 0.63], ["O", 0.7423, 0.4307, 0.909], ["Mg", 0.8357, 0.8285, 0.8248], ["O", 0.808, 0.4841, 0.845], ["O", 0.0274, 0.5651, 0.6282], ["O", 0.1791, 0.3845, 0.627], ["Si", 0.9191, 0.0773, 0.7833], ["O", 0.1337, 0.4367, 0.9661], ["Si", 0.564, 0.7852, 0.8115], ["O", 0.5789, 0.0037, 0.8729], ["O", 0.1134, 0.393, 0.7218], ["Si", 0.513, 0.3941, 0.6496], ["O", 0.0536, 0.9809, 0.6285], ["Si", 0.4944, 0.8472, 0.9523], ["O", 0.823, 0.6976, 0.6267], ["O", 0.283, 0.2586, 0.8871], ["Si", 0.3031, 0.5185, 0.8076], ["Si", 0.1308, 0.2401, 0.8947], ["O", 0.9416, 0.343, 0.8311], ["O", 0.8908, 0.9156, 0.7831], ["Si", 0.98, 0.5079, 0.6592], ["O", 0.2333, 0.8077, 0.8089], ["Si", 0.0842, 0.4355, 0.9341], ["O", 0.2089, 0.0239, 0.6757], ["Si", 0.2807, 0.0533, 0.7647], ["O", 0.0648, 0.2097, 0.6673], ["Mg", 0.6498, 0.9603, 0.6485], ["O", 0.6732, 0.2238, 0.842], ["O", 0.7587, 0.021, 0.7721], ["Si", 0.3977, 0.265, 0.8657], ["Si", 0.6961, 0.7035, 0.6415], ["O", 0.5073, 0.9847, 0.6251], ["Si", 0.0408, 0.2752, 0.835], ["O", 0.9706, 0.7181, 0.9201], ["O", 0.6595, 0.8164, 0.6262], ["O", 0.4422, 0.9639, 0.9636], ["O", 0.7169, 0.6505, 0.9064], ["O", 0.5816, 0.4231, 0.6806], ["Si", 0.0916, 0.5609, 0.7687], ["O", 0.3758, 0.6966, 0.9623], ["O", 0.3579, 0.6967, 0.7109], ["Si", 0.7373, 0.8612, 0.7648], ["O", 0.3531, 0.204, 0.7802], ["O", 0.7879, 0.0284, 0.9118], ["Si", 0.4142, 0.8596, 0.7038], ["O", 0.9302, 0.1076, 0.9654], ["O", 0.2475, 0.4858, 0.6791], ["O", 0.2493, 0.0714, 0.7319], ["O", 0.5596, 0.4224, 0.8693], ["O", 0.043, 0.2139, 0.8659], ["O", 0.3716, 0.4363, 0.7918], ["Si", 0.9042, 0.0339, 0.9337], ["Mg", 0.0008, 0.6511, 0.7181], ["Si", 0.3195, 0.991, 0.9471], ["O", 0.6975, 0.648, 0.8376], ["O", 0.9697, 0.3971, 0.7657], ["O", 0.2206, 0.5648, 0.7858], ["O", 0.7745, 0.6311, 0.9604], ["Si", 0.4127, 0.3248, 0.8033], ["O", 0.6843, 0.2698, 0.6993], ["Si", 0.9882, 0.296, 0.7431], ["O", 0.5052, 0.4088, 0.9227], ["Si", 0.8337, 0.7192, 0.9319], ["O", 0.1498, 0.3758, 0.9114], ["O", 0.088, 0.5888, 0.686], ["Si", 0.1986, 0.0107, 0.642], ["Si", 0.7934, 0.318, 0.9119], ["O", 0.9903, 0.7972, 0.8232], ["O", 0.5652, 0.9936, 0.7143], ["O", 0.7117, 0.7373, 0.6736], ["O", 0.3439, 0.261, 0.8343], ["Si", 0.2143, 0.3575, 0.6585], ["O", 0.4442, 0.1509, 0.872], ["O", 0.4417, 0.8735, 0.6694], ["Si", 0.7236, 0.4329, 0.6926], ["O", 0.2394, 0.8573, 0.9272], ["O", 0.5499, 0.5443, 0.6316], ["Mg", 0.8058, 0.7443, 0.7077], ["O", 0.8397, 0.2024, 0.7275], ["Si", 0.9161, 0.1952, 0.6589], ["Si", 0.0869, 0.7984, 0.7992], ["O", 0.3284, 0.1354, 0.6263], ["O", 0.6157, 0.3145, 0.9625], ["O", 0.9372, 0.3469, 0.6616], ["O", 0.5151, 0.878, 0.9192], ["O", 0.377, 0.3165, 0.9704], ["O", 0.3482, 0.3333, 0.6568], ["Si", 0.4779, 0.2979, 0.9475], ["O", 0.4266, 0.6463, 0.8246]]}, "structure_after_r2scan": {"lattice_angstrom": [[9.567, 5.524, 0.0], [-9.567, 5.524, 0.0], [0.0, 0.0, 47.537]], "sites_fractional": [["Ga", 0.0038, 0.5063, 0.5914], ["Ga", 0.1727, 0.834, 0.5892], ["Ga", 0.009, 0.9991, 0.5923], ["Ga", 0.1725, 0.3396, 0.5903], ["Ga", 0.3371, 0.6713, 0.5895], ["Ga", 0.3349, 0.1677, 0.589], ["Ga", 0.5074, 0.5082, 0.59], ["Ga", 0.6702, 0.8345, 0.588], ["Ga", 0.5067, 0.0048, 0.5866], ["Ga", 0.6592, 0.337, 0.5936], ["Ga", 0.8377, 0.6701, 0.5902], ["Ga", 0.8415, 0.1676, 0.5907], ["N", 0.1694, 0.6686, 0.5759], ["N", 0.3366, 0.0008, 0.5754], ["N", 0.1678, 0.1702, 0.577], ["N", 0.341, 0.5068, 0.577], ["N", 0.5057, 0.8362, 0.575], ["N", 0.4984, 0.3375, 0.5765], ["N", 0.6705, 0.6687, 0.5754], ["N", 0.8418, 0.0008, 0.5772], ["N", 0.6752, 0.1764, 0.5783], ["N", 0.8311, 0.4985, 0.5785], ["N", 0.0069, 0.8337, 0.5766], ["N", 0.0029, 0.3381, 0.5777], ["Ga", 0.1667, 0.6669, 0.5354], ["Ga", 0.333, 0.9997, 0.5349], ["Ga", 0.1662, 0.1669, 0.536], ["Ga", 0.3349, 0.501, 0.5358], ["Ga", 0.5005, 0.833, 0.5348], ["Ga", 0.5001, 0.3342, 0.5357], ["Ga", 0.6669, 0.6664, 0.5351], ["Ga", 0.8352, 0.0002, 0.536], ["Ga", 0.6691, 0.1697, 0.5363], ["Ga", 0.8325, 0.4993, 0.5368], ["Ga", 0.0008, 0.8335, 0.5357], ["Ga", 0.0004, 0.3344, 0.5363], ["N", 0.0, 0.5, 0.5221], ["N", 0.1667, 0.8333, 0.5221], ["N", 0.0, 0.0, 0.5221], ["N", 0.1667, 0.3333, 0.5221], ["N", 0.3333, 0.6667, 0.5221], ["N", 0.3333, 0.1667, 0.5221], ["N", 0.5, 0.5, 0.5221], ["N", 0.6667, 0.8333, 0.5221], ["N", 0.5, 0.0, 0.5221], ["N", 0.6667, 0.3333, 0.5221], ["N", 0.8333, 0.6667, 0.5221], ["N", 0.8333, 0.1667, 0.5221], ["Ga", 0.0, 0.5, 0.481], ["Ga", 0.1667, 0.8333, 0.481], ["Ga", 0.0, 0.0, 0.481], ["Ga", 0.1667, 0.3333, 0.481], ["Ga", 0.3333, 0.6667, 0.481], ["Ga", 0.3333, 0.1667, 0.481], ["Ga", 0.5, 0.5, 0.481], ["Ga", 0.6667, 0.8333, 0.481], ["Ga", 0.5, 0.0, 0.481], ["Ga", 0.6667, 0.3333, 0.481], ["Ga", 0.8333, 0.6667, 0.481], ["Ga", 0.8333, 0.1667, 0.481], ["N", 0.1667, 0.6667, 0.4675], ["N", 0.3333, 1.0, 0.4675], ["N", 0.1667, 0.1667, 0.4675], ["N", 0.3333, 0.5, 0.4675], ["N", 0.5, 0.8333, 0.4675], ["N", 0.5, 0.3333, 0.4675], ["N", 0.6667, 0.6667, 0.4675], ["N", 0.8333, 1.0, 0.4675], ["N", 0.6667, 0.1667, 0.4675], ["N", 0.8333, 0.5, 0.4675], ["N", 0.0, 0.8333, 0.4675], ["N", 1.0, 0.3333, 0.4675], ["Ga", 0.1667, 0.6667, 0.4263], ["Ga", 0.3333, 1.0, 0.4263], ["Ga", 0.1667, 0.1667, 0.4263], ["Ga", 0.3333, 0.5, 0.4263], ["Ga", 0.5, 0.8333, 0.4263], ["Ga", 0.5, 0.3333, 0.4263], ["Ga", 0.6667, 0.6667, 0.4263], ["Ga", 0.8333, 1.0, 0.4263], ["Ga", 0.6667, 0.1667, 0.4263], ["Ga", 0.8333, 0.5, 0.4263], ["Ga", 0.0, 0.8333, 0.4263], ["Ga", 1.0, 0.3333, 0.4263], ["N", 0.0, 0.5, 0.4129], ["N", 0.1667, 0.8333, 0.4129], ["N", 0.0, 0.0, 0.4129], ["N", 0.1667, 0.3333, 0.4129], ["N", 0.3333, 0.6667, 0.4129], ["N", 0.3333, 0.1667, 0.4129], ["N", 0.5, 0.5, 0.4129], ["N", 0.6667, 0.8333, 0.4129], ["N", 0.5, 0.0, 0.4129], ["N", 0.6667, 0.3333, 0.4129], ["N", 0.8333, 0.6667, 0.4129], ["N", 0.8333, 0.1667, 0.4129], ["Ga", 0.0, 0.5, 0.3717], ["Ga", 0.1667, 0.8333, 0.3717], ["Ga", 0.0, 0.0, 0.3717], ["Ga", 0.1667, 0.3333, 0.3717], ["Ga", 0.3333, 0.6667, 0.3717], ["Ga", 0.3333, 0.1667, 0.3717], ["Ga", 0.5, 0.5, 0.3717], ["Ga", 0.6667, 0.8333, 0.3717], ["Ga", 0.5, 0.0, 0.3717], ["Ga", 0.6667, 0.3333, 0.3717], ["Ga", 0.8333, 0.6667, 0.3717], ["Ga", 0.8333, 0.1667, 0.3717], ["N", 0.1667, 0.6667, 0.3582], ["N", 0.3333, 1.0, 0.3582], ["N", 0.1667, 0.1667, 0.3582], ["N", 0.3333, 0.5, 0.3582], ["N", 0.5, 0.8333, 0.3582], ["N", 0.5, 0.3333, 0.3582], ["N", 0.6667, 0.6667, 0.3582], ["N", 0.8333, 1.0, 0.3582], ["N", 0.6667, 0.1667, 0.3582], ["N", 0.8333, 0.5, 0.3582], ["N", 0.0, 0.8333, 0.3582], ["N", 1.0, 0.3333, 0.3582], ["H", 0.3333, 1.0, 0.3368], ["H", 0.1667, 0.1667, 0.3368], ["H", 0.3333, 0.5, 0.3368], ["H", 0.5, 0.8333, 0.3368], ["H", 0.6667, 0.6667, 0.3368], ["H", 0.6667, 0.1667, 0.3368], ["H", 0.8333, 0.5, 0.3368], ["H", 0.0, 0.8333, 0.3368], ["H", 1.0, 0.3333, 0.3368], ["Ga", 0.0107, 0.5031, 0.9991], ["Ga", 0.1623, 0.8347, 0.9995], ["Ga", 0.9963, 0.0012, 0.0038], ["Ga", 0.1569, 0.3443, 0.9987], ["Ga", 0.3315, 0.6692, 0.9997], ["Ga", 0.3233, 0.1648, 0.0002], ["Ga", 0.4843, 0.4794, 0.0007], ["Ga", 0.6568, 0.8312, 0.0005], ["Ga", 0.4936, 0.0003, 0.0037], ["Ga", 0.6643, 0.3336, 0.9995], ["Ga", 0.8275, 0.6641, 0.9968], ["Ga", 0.8354, 0.1562, 0.9964], ["N", 0.1681, 0.6679, 0.0145], ["N", 0.3284, 0.9984, 0.0159], ["N", 0.1598, 0.174, 0.0121], ["N", 0.3282, 0.4997, 0.0128], ["N", 0.4947, 0.8336, 0.0156], ["N", 0.4974, 0.3237, 0.016], ["N", 0.6549, 0.6583, 0.0113], ["N", 0.8274, 0.9928, 0.0141], ["N", 0.6704, 0.1658, 0.0108], ["N", 0.8373, 0.5016, 0.0108], ["N", 0.9929, 0.8324, 0.0127], ["N", 0.9879, 0.326, 0.0139], ["Ga", 0.1674, 0.6668, 0.0547], ["Ga", 0.3324, 0.9995, 0.0556], ["Ga", 0.167, 0.169, 0.0545], ["Ga", 0.3327, 0.5005, 0.0543], ["Ga", 0.4987, 0.8327, 0.0555], ["Ga", 0.5, 0.3319, 0.0556], ["Ga", 0.6651, 0.6654, 0.0534], ["Ga", 0.8317, 0.9997, 0.055], ["Ga", 0.6686, 0.1675, 0.0536], ["Ga", 0.8348, 0.5006, 0.0532], ["Ga", 0.999, 0.832, 0.0544], ["Ga", 0.9981, 0.3321, 0.0544], ["N", 0.0, 0.5, 0.0681], ["N", 0.1667, 0.8333, 0.0681], ["N", 0.0, 0.0, 0.0681], ["N", 0.1667, 0.3333, 0.0681], ["N", 0.3333, 0.6667, 0.0681], ["N", 0.3333, 0.1667, 0.0681], ["N", 0.5, 0.5, 0.0681], ["N", 0.6667, 0.8333, 0.0681], ["N", 0.5, 0.0, 0.0681], ["N", 0.6667, 0.3333, 0.0681], ["N", 0.8333, 0.6667, 0.0681], ["N", 0.8333, 0.1667, 0.0681], ["Ga", 0.0, 0.5, 0.1093], ["Ga", 0.1667, 0.8333, 0.1093], ["Ga", 0.0, 0.0, 0.1093], ["Ga", 0.1667, 0.3333, 0.1093], ["Ga", 0.3333, 0.6667, 0.1093], ["Ga", 0.3333, 0.1667, 0.1093], ["Ga", 0.5, 0.5, 0.1093], ["Ga", 0.6667, 0.8333, 0.1093], ["Ga", 0.5, 0.0, 0.1093], ["Ga", 0.6667, 0.3333, 0.1093], ["Ga", 0.8333, 0.6667, 0.1093], ["Ga", 0.8333, 0.1667, 0.1093], ["N", 0.1667, 0.6667, 0.1227], ["N", 0.3333, 1.0, 0.1227], ["N", 0.1667, 0.1667, 0.1227], ["N", 0.3333, 0.5, 0.1227], ["N", 0.5, 0.8333, 0.1227], ["N", 0.5, 0.3333, 0.1227], ["N", 0.6667, 0.6667, 0.1227], ["N", 0.8333, 1.0, 0.1227], ["N", 0.6667, 0.1667, 0.1227], ["N", 0.8333, 0.5, 0.1227], ["N", 0.0, 0.8333, 0.1227], ["N", 1.0, 0.3333, 0.1227], ["Ga", 0.1667, 0.6667, 0.1639], ["Ga", 0.3333, 1.0, 0.1639], ["Ga", 0.1667, 0.1667, 0.1639], ["Ga", 0.3333, 0.5, 0.1639], ["Ga", 0.5, 0.8333, 0.1639], ["Ga", 0.5, 0.3333, 0.1639], ["Ga", 0.6667, 0.6667, 0.1639], ["Ga", 0.8333, 1.0, 0.1639], ["Ga", 0.6667, 0.1667, 0.1639], ["Ga", 0.8333, 0.5, 0.1639], ["Ga", 0.0, 0.8333, 0.1639], ["Ga", 1.0, 0.3333, 0.1639], ["N", 0.0, 0.5, 0.1774], ["N", 0.1667, 0.8333, 0.1774], ["N", 0.0, 0.0, 0.1774], ["N", 0.1667, 0.3333, 0.1774], ["N", 0.3333, 0.6667, 0.1774], ["N", 0.3333, 0.1667, 0.1774], ["N", 0.5, 0.5, 0.1774], ["N", 0.6667, 0.8333, 0.1774], ["N", 0.5, 0.0, 0.1774], ["N", 0.6667, 0.3333, 0.1774], ["N", 0.8333, 0.6667, 0.1774], ["N", 0.8333, 0.1667, 0.1774], ["Ga", 0.0, 0.5, 0.2185], ["Ga", 0.1667, 0.8333, 0.2185], ["Ga", 0.0, 0.0, 0.2185], ["Ga", 0.1667, 0.3333, 0.2185], ["Ga", 0.3333, 0.6667, 0.2185], ["Ga", 0.3333, 0.1667, 0.2185], ["Ga", 0.5, 0.5, 0.2185], ["Ga", 0.6667, 0.8333, 0.2185], ["Ga", 0.5, 0.0, 0.2185], ["Ga", 0.6667, 0.3333, 0.2185], ["Ga", 0.8333, 0.6667, 0.2185], ["Ga", 0.8333, 0.1667, 0.2185], ["N", 0.1667, 0.6667, 0.232], ["N", 0.3333, 1.0, 0.232], ["N", 0.1667, 0.1667, 0.232], ["N", 0.3333, 0.5, 0.232], ["N", 0.5, 0.8333, 0.232], ["N", 0.5, 0.3333, 0.232], ["N", 0.6667, 0.6667, 0.232], ["N", 0.8333, 1.0, 0.232], ["N", 0.6667, 0.1667, 0.232], ["N", 0.8333, 0.5, 0.232], ["N", 0.0, 0.8333, 0.232], ["N", 1.0, 0.3333, 0.232], ["H", 0.3333, 1.0, 0.2535], ["H", 0.1667, 0.1667, 0.2535], ["H", 0.3333, 0.5, 0.2535], ["H", 0.5, 0.8333, 0.2535], ["H", 0.6667, 0.6667, 0.2535], ["H", 0.6667, 0.1667, 0.2535], ["H", 0.8333, 0.5, 0.2535], ["H", 0.0, 0.8333, 0.2535], ["H", 1.0, 0.3333, 0.2535], ["O", 0.3377, 0.7105, 0.6266], ["O", 0.8519, 0.3261, 0.8804], ["Si", 0.6346, 0.0299, 0.9037], ["Si", 0.1937, 0.9606, 0.7076], ["O", 0.4132, 0.0487, 0.8296], ["O", 0.296, 0.8935, 0.7097], ["O", 0.8009, 0.5557, 0.7174], ["O", 0.1429, 0.6188, 0.7352], ["Si", 0.6423, 0.5115, 0.9005], ["O", 0.533, 0.9265, 0.8065], ["O", 0.0886, 0.7314, 0.9668], ["O", 0.6256, 0.7796, 0.7828], ["Si", 0.1114, 0.747, 0.9332], ["O", 0.2331, 0.0308, 0.9701], ["Si", 0.6698, 0.4995, 0.8339], ["O", 0.7231, 0.8937, 0.8335], ["O", 0.0332, 0.8383, 0.7108], ["O", 0.6402, 0.8997, 0.966], ["O", 0.035, 0.6455, 0.7817], ["O", 0.0488, 0.1353, 0.9159], ["O", 0.0499, 0.1987, 0.7591], ["O", 0.6617, 0.1764, 0.9181], ["O", 0.2304, 0.875, 0.6334], ["O", 0.4068, 0.0216, 0.7731], ["O", 0.4133, 0.1739, 0.9326], ["Si", 0.8204, 0.348, 0.8481], ["O", 0.844, 0.5076, 0.6679], ["Si", 0.7223, 0.1457, 0.7071], ["O", 0.0169, 0.1797, 0.814], ["O", 0.5643, 0.3742, 0.8132], ["O", 0.1301, 0.619, 0.9224], ["Si", 0.5301, 0.116, 0.8534], ["O", 0.9116, 0.3791, 0.9337], ["O", 0.8793, 0.903, 0.9401], ["O", 0.7796, 0.0986, 0.6784], ["O", 0.7697, 0.8574, 0.7345], ["O", 0.8468, 0.1263, 0.629], ["O", 0.1407, 0.9195, 0.7761], ["Si", 0.2081, 0.5579, 0.7052], ["Si", 0.3709, 0.8565, 0.6392], ["O", 0.2103, 0.4459, 0.8301], ["Si", 0.4036, 0.9486, 0.8033], ["O", 0.5969, 0.3363, 0.6301], ["O", 0.7397, 0.4454, 0.9065], ["Mg", 0.8564, 0.8329, 0.8238], ["O", 0.7969, 0.4808, 0.8452], ["O", 0.0289, 0.5673, 0.6277], ["O", 0.1837, 0.3834, 0.6268], ["Si", 0.9479, 0.1031, 0.7846], ["O", 0.1145, 0.4604, 0.9686], ["Si", 0.5898, 0.8197, 0.8142], ["O", 0.5669, 0.0192, 0.8731], ["O", 0.1296, 0.3999, 0.7206], ["Si", 0.5182, 0.3952, 0.6501], ["O", 0.0567, 0.9828, 0.6289], ["Si", 0.4921, 0.8572, 0.9517], ["O", 0.8259, 0.7005, 0.6269], ["O", 0.292, 0.2868, 0.8901], ["Si", 0.3257, 0.5454, 0.8072], ["Si", 0.1391, 0.2707, 0.8964], ["O", 0.9497, 0.3624, 0.8306], ["O", 0.9089, 0.9375, 0.785], ["Si", 0.9861, 0.5116, 0.659], ["O", 0.2534, 0.812, 0.8083], ["Si", 0.0831, 0.4653, 0.9347], ["O", 0.216, 0.028, 0.6762], ["Si", 0.2816, 0.0551, 0.7656], ["O", 0.0715, 0.2134, 0.6677], ["Mg", 0.6548, 0.9668, 0.6485], ["O", 0.6759, 0.2177, 0.8379], ["O", 0.7891, 0.0561, 0.7738], ["Si", 0.4025, 0.2945, 0.8672], ["Si", 0.6994, 0.7047, 0.6425], ["O", 0.511, 0.9874, 0.625], ["Si", 0.0612, 0.3099, 0.8353], ["O", 0.9811, 0.7491, 0.9185], ["O", 0.6628, 0.8183, 0.6272], ["O", 0.4462, 0.9791, 0.9632], ["O", 0.7285, 0.6775, 0.9056], ["O", 0.587, 0.4217, 0.681], ["Si", 0.1087, 0.5648, 0.7679], ["O", 0.3706, 0.7081, 0.9619], ["O", 0.3674, 0.7031, 0.7104], ["Si", 0.759, 0.8945, 0.7657], ["O", 0.3244, 0.1971, 0.7833], ["O", 0.7822, 0.0353, 0.9092], ["Si", 0.4236, 0.8667, 0.7041], ["O", 0.9124, 0.1381, 0.9619], ["O", 0.2572, 0.494, 0.6777], ["O", 0.257, 0.0777, 0.7326], ["O", 0.5612, 0.4568, 0.8683], ["O", 0.0616, 0.2558, 0.8669], ["O", 0.3856, 0.4503, 0.7937], ["Si", 0.8994, 0.0553, 0.9324], ["Mg", 0.0074, 0.6549, 0.7172], ["Si", 0.3335, 0.0219, 0.9465], ["O", 0.7029, 0.6466, 0.8262], ["O", 0.9919, 0.3991, 0.7658], ["O", 0.2492, 0.5836, 0.7825], ["O", 0.7877, 0.6552, 0.9595], ["Si", 0.401, 0.3222, 0.8052], ["O", 0.6962, 0.2758, 0.7005], ["Si", 0.0077, 0.3005, 0.7423], ["O", 0.5166, 0.4409, 0.9226], ["Si", 0.8443, 0.747, 0.9313], ["O", 0.1569, 0.402, 0.9151], ["O", 0.0975, 0.5953, 0.685], ["Si", 0.2019, 0.0131, 0.6425], ["Si", 0.7888, 0.3317, 0.9106], ["O", 0.0108, 0.8011, 0.8239], ["O", 0.5766, 0.999, 0.7146], ["O", 0.7161, 0.7346, 0.6747], ["O", 0.3322, 0.2761, 0.8369], ["Si", 0.2209, 0.3609, 0.6584], ["O", 0.4697, 0.1966, 0.8732], ["O", 0.448, 0.8813, 0.6696], ["Si", 0.7306, 0.4371, 0.6934], ["O", 0.2507, 0.8952, 0.9251], ["O", 0.5545, 0.5454, 0.6321], ["Mg", 0.8148, 0.7549, 0.7093], ["O", 0.8583, 0.2084, 0.7265], ["Si", 0.9233, 0.1993, 0.6588], ["Si", 0.1018, 0.7946, 0.7995], ["O", 0.3304, 0.1378, 0.6264], ["O", 0.6271, 0.3457, 0.9625], ["O", 0.9452, 0.3513, 0.6612], ["O", 0.513, 0.8898, 0.9188], ["O", 0.3887, 0.3482, 0.9698], ["O", 0.3538, 0.335, 0.6573], ["Si", 0.4897, 0.3287, 0.9471], ["O", 0.4465, 0.6761, 0.8238]]}, "definitions": "The barrier for holes is the channel's valence edge less the insulator's, and that for electrons is the insulator's conduction edge less the channel's. By our own rule, the glass's valence edge passes over one filled level for every 20 anions, which in oxides usually puts it 0.2 to 0.7 eV under the highest, and with nitrogen can put it further. Its conduction edge passes over up to as many empty levels that are spread over fewer than ten atoms.", "run_times": ["r²SCAN and HSE06 on the channel's crystal (4 atoms): 11 s on 16 vCPUs (Intel Xeon).", "melt, quench and vibrations of the glass with PET-MAD, 6 runs (116 atoms): 1,085 to 1,237 s each on 4 vCPUs (Intel Xeon).", "r²SCAN relaxation of the glass in the DFT code, 6 runs (116 atoms): 180 to 485 s each on 16 vCPUs (AMD EPYC, Intel Xeon).", "levels of the glass in the DFT code, once with HSE06 and twice with dielectric-dependent PBE0, 6 runs (116 atoms): 208 to 313 s each on 16 vCPUs (AMD EPYC).", "melt and quench of the insulator on the channel with PET-MAD, 10 runs (299 atoms): 1,183 to 1,968 s each on 16 vCPUs (AMD EPYC).", "r²SCAN relaxation of the stack in the DFT code, 10 runs (389 atoms): 320 to 684 s each on 16 vCPUs (AMD EPYC)."]}